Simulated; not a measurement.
{"formula": "RbLaPo2", "space_group": "R-3m", "property": "spin–orbit splittings at the band edges", "method": {"name": "r²SCAN with spin–orbit coupling", "program": "dft", "known_error": "In our tests on 11 semiconductors with no atom heavier than tellurium, r²SCAN's split-off energies were typically 5% under the measured ones (in Carrier and Wei, arXiv:cond-mat/0403409), while its gaps are usually too narrow, and its spin splittings have had only one test against measurement (Sakano et al., arXiv:1205.3005)."}, "notes": ["The bands, and so the gap, were made self-consistent with spin–orbit coupling, with no atom moved.", "The crystal has an inversion, which with time reversal keeps every level twofold, so no band's spins are split.", "Coordinates of k are in the reciprocal axes of the conventional cell.", "The remaining notes are on the crystal's structure and ground state.", "Nearly all the compounds of Po from which the hull is built are copies of like elements' compounds, so a missing competing phase is likelier than usual.", "Without spin–orbit coupling, the gap in r²SCAN+rVV10 of a compound of Pb, Bi or Po can be far wider than the real one, as it is in PbTe and Bi₂Te₃.", "With spin–orbit coupling a gap in r²SCAN+rVV10 is usually too narrow, so it needn't be nearer the real one than the gap without."], "values": {"r²SCAN_gap_without_the_coupling_eV": 1.75, "r²SCAN_gap_with_the_coupling_eV": 1.07, "valence_top_at": "Γ", "conduction_bottom_at": "zone-boundary point k = (0, 0.5, 1)", "valence_spin_splitting_meV": 0, "valence_spin_splitting_coefficient_α_eV_Å": 0, "conduction_spin_splitting_meV": 0, "conduction_spin_splitting_coefficient_α_eV_Å": 0}, "structure": {"cell": {"a": 4.798, "c": 25.787}, "sites": [["Rb", "3a", 0, 0, 0], ["La", "3b", 0, 0, 0.5], ["Po", "6c", 0, 0, 0.2375]], "relaxed_in": "r²SCAN+rVV10", "starting_structure": "a guess, made by putting other elements into another crystal's structure, with its cell estimated from like compounds, by learned potentials and a fit to DFT's volumes"}, "ground_state": {"method": "r²SCAN+rVV10", "program": "dft", "energy_above_hull_meV_per_atom": 0, "magnetic_order": "none"}, "notes_on_the_results": {"notes": ["Without the coupling, the valence edge at Γ has three levels within 289 meV. With it, the second pair of levels there lies 225 meV lower than the first, and the third 1.56 eV lower. The closest fit to one threefold level has a split-off energy of 1.43 eV. That doesn't count as a value, since without the coupling another level lies 1.26 eV lower, and the coupling here may be strong enough to mingle the two.", "Without the coupling, the conduction edge isn't a threefold level that lies clear of the other bands, so it gets no split-off energy."]}, "run_times": {"this_property": ["r²SCAN single point, 2 runs (4 atoms): 4 s (50 k-points) and 13 s (256 k-points) on 4 vCPUs (Intel Xeon).", "r²SCAN single point with band energies, 2 runs (4 atoms, 50 k-points): 7 s (bands at 13 k-points) and 15 s (bands at 48 k-points) on 4 vCPUs (Intel Xeon).", "r²SCAN+SOC single point with band energies (4 atoms, 50 k-points, with a search for the band edges over many further k-points): 42 s on 16 vCPUs (Intel Xeon).", "Together these used 14 vCPU-minutes."]}}